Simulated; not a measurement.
{"about": "The threshold displacement energy is the least kinetic energy that one atom of a crystal has to be given for a defect to be left behind. It decides which ions and electrons damage the crystal in plasma etching, ion implantation and electron microscopy, and it depends strongly on the direction of the kick.", "case": "O, bonded to 4 Al, in Al2O3 (corundum structure), kicked in one direction (random direction 6, along [−0.23 1 −0.77 0.51], 55° from pointing at a bonded neighbour)", "series": ["Displacing O, bonded to 4 Al, in Al2O3 (corundum structure), as the kick's direction (indexed in hexagonal axes) changes", "Displacing an atom X, bonded to 4 A, in crystals A2X3 of the corundum structure, with the kick's direction fixed (random direction 6, along [−0.23 1 −0.77 0.51], 55° from pointing at a bonded neighbour), as the crystal changes"], "method": "Born–Oppenheimer molecular dynamics in r²SCAN, in VASP (plane waves to 400 eV, the PAW files Al_GW, O_GW_new, the Γ point alone, no spin, and Gaussian smearing of 0.1 eV), in a cell of 190 atoms at the lattice constants of r²SCAN. One atom of the relaxed crystal is given the kick, and our own velocity Verlet integrator moves the atoms on VASP's forces. Friction on the half of the atoms that lie farthest from the kick stands in for the rest of the crystal. A trajectory ends once every atom is back on a site of its own element, though not necessarily its first one, or once the damage has stopped changing. What is left is then relaxed, and counts as damage if an atom is still out of place and the cell lies over 0.5 eV above the perfect one. The kick is raised in strides of 20%, or more while no atom gets far, and the first stride that leaves damage is halved. Where an atom first went over 1.8 bonds and came back, at under two thirds of the threshold, the kicks 9.5% on either side are tried too.", "limits": "The nuclei are classical and start at rest, with no thermal or zero-point motion, which would blur the threshold. The electrons stay in their lowest state without spin, so excited states and doping play no part. The cell as a whole is neutral, though a vacancy and an interstitial in it can take opposite charges. Damage counts as lasting if it's still there at the end, however small the barrier to its healing, so much of it may not survive at room temperature. A stronger kick doesn't always leave more damage, and a narrow window of damage can be missed between the kicks that were tried, or below them.", "tests_of_the_method": "The cell's size, the friction and the rules for ending a trajectory were tested without DFT, on 180 thresholds in eight classical models of Si, diamond, SiC, GaN, CdTe, quartz and MgO, against longer runs in cells of about 4,000 atoms with no friction, and with the damage relaxed in both. Of the thresholds for any damage, 60% were the same and 86% within 20%, but 8% differed by over a factor of 1.5, and those for a vacancy and an interstitial did about as well. In the same models a search in steps of 9.5% found a lower window of damage in a tenth of the cases, a median 30% lower. The PAW files' errors at short range are from two free atoms' energy in r²SCAN, in VASP at 400 eV, less that with all electrons, in PySCF. Of 24 relaxed vacancy–interstitial pairs that were drawn at random (in Al2O3, AlN, GaAs, Ge, MgO, Si3N4, SiC, SiGe, SiO2), and run for 0.5 ps at about 250 K, 24 lasted. ", "lab_check": "In oxides this method missed its check against measurements. It sets r²SCAN's least threshold for a vacancy and an interstitial, over 10 to 16 directions, against one study's least threshold for each atom, as measured by irradiation with electrons: Al in Al2O3, 16.4 against 18 eV (−9%, Radiation Effects 74, 181 (1983)); O in Al2O3, 21.6 against 76 eV (−72%, Radiation Effects 74, 181 (1983)); O in MgO, 19.7 against 49 eV (−60%, J. Chem. Phys. 90, 807 (1989)). Other measurements for O in Al2O3 run from 40 to 90 eV. The median error is 60%, against a pass mark of 25%. Of the 3 pairs whose measured values differ by a factor of 1.5 or more, 3 are in the right order, against a mark of 80%, and the error in their log ratios is 81% of those ratios' size, against a mark of 50%. That is 3 of the 6 atoms that were planned, and the rest were left out for their cost and their little use in chips. Our damage may be among any element and has to last only a picosecond or less, whereas a measurement is put down to one element, and sees only defects that last far longer. The cause of the miss isn't known. These lowest pairs were each run for 0.5 ps at about 280 K and at 890 K. That of O in Al2O3 healed in one of its two runs, but the next lowest, at 23.7 eV, lasted, as did the other two.", "crystal_in_r²SCAN": {"name": "Al2O3 (corundum structure)", "axes_in_which_directions_are_indexed_Å": {"a": [4.753, 0.0, 0.0], "b": [-2.376, 4.116, 0.0], "c": [0.0, 0.0, 12.973]}, "volume_per_atom_Å³": 8.46, "masses_Da": {"Al": 26.98, "O": 16.0}, "shortest_distance_between_the_supercell's_images_Å": 12.7, "the_struck_atom's_bonds_Å": {"Al": [1.85, 1.85, 1.97, 1.97]}, "the_struck_atom's_Bader_charge": -1.68, "mean_Bader_charges": {"Al": 2.52, "O": -1.68}}, "direction": {"name": "random direction 6, along [−0.23 1 −0.77 0.51], 55° from pointing at a bonded neighbour", "unit_vector": [-0.164, 0.729, 0.664], "atoms_near_its_line": [{"element": "Al", "ahead_Å": 0.29, "aside_Å": 1.83}, {"element": "Al", "ahead_Å": 1.12, "aside_Å": 1.62}, {"element": "O", "ahead_Å": 2.64, "aside_Å": 0.67}, {"element": "Al", "ahead_Å": 2.8, "aside_Å": 1.59}, {"element": "O", "ahead_Å": 4.48, "aside_Å": 1.1}, {"element": "Al", "ahead_Å": 4.55, "aside_Å": 1.02}, {"element": "O", "ahead_Å": 4.76, "aside_Å": 1.73}]}, "threshold_displacement_energy_in_r²SCAN": {"for_any_lasting_damage": {"eV": 37.4, "between_eV": [35.7, 39.1]}, "for_a_vacancy_and_an_interstitial": {"eV": 37.4, "between_eV": [35.7, 39.1]}, "about": "Each is the middle of the two kicks that it lies between. The second needs an empty site: one that is left over when as many sites as possible are each given an atom of their own, within 0.8 of their shortest bond, or 0.65 for an atom of another element that has a nearer site. The second is usually sought up to three times the first, or 153 eV. The first also counts switched bonds and swapped atoms, if they cost over 0.5 eV. Either counts damage among any of the crystal's elements, and not only the struck one."}, "kicks_tried_in_r²SCAN": [{"kick_eV": 11.9, "outcome": "no damage: the crystal healed", "farthest_move_of_the_struck_atom_Å": 1.42, "most_kinetic_energy_of_another_atom_eV": 1.8, "fs": 76, "steps": 37, "drift_in_energy_as_percent_of_the_kick": 2.5}, {"kick_eV": 14.3, "outcome": "no damage: the crystal healed", "farthest_move_of_the_struck_atom_Å": 1.59, "most_kinetic_energy_of_another_atom_eV": 2.4, "fs": 80, "steps": 40, "drift_in_energy_as_percent_of_the_kick": 2.2}, {"kick_eV": 17.2, "outcome": "no damage: the crystal healed", "farthest_move_of_the_struck_atom_Å": 1.82, "most_kinetic_energy_of_another_atom_eV": 2.9, "fs": 72, "steps": 38, "drift_in_energy_as_percent_of_the_kick": 1.2}, {"kick_eV": 20.6, "outcome": "no damage: the crystal healed", "farthest_move_of_the_struck_atom_Å": 2.42, "most_kinetic_energy_of_another_atom_eV": 3.1, "fs": 132, "steps": 65, "drift_in_energy_as_percent_of_the_kick": 0.8}, {"kick_eV": 24.8, "outcome": "no damage: the crystal healed, after 3 O atoms had changed places", "farthest_move_of_the_struck_atom_Å": 3.47, "most_kinetic_energy_of_another_atom_eV": 6.5, "fs": 308, "steps": 121, "drift_in_energy_as_percent_of_the_kick": 1.5}, {"kick_eV": 29.7, "outcome": "no damage: the crystal healed", "farthest_move_of_the_struck_atom_Å": 3.74, "most_kinetic_energy_of_another_atom_eV": 4.4, "fs": 233, "steps": 101, "drift_in_energy_as_percent_of_the_kick": 1.0}, {"kick_eV": 35.7, "outcome": "no damage: the crystal healed as it was relaxed", "farthest_move_of_the_struck_atom_Å": 4.25, "most_kinetic_energy_of_another_atom_eV": 6.6, "fs": 217, "steps": 97, "drift_in_energy_as_percent_of_the_kick": 0.2}, {"kick_eV": 39.1, "outcome": "damage (empty sites: 1 O; atoms between sites or sharing one: 2 O)", "farthest_move_of_the_struck_atom_Å": 5.05, "most_kinetic_energy_of_another_atom_eV": 7.8, "stored_energy_eV": 11.48, "fs": 273, "steps": 119, "drift_in_energy_as_percent_of_the_kick": 0.4}, {"kick_eV": 42.8, "outcome": "damage (empty sites: 1 O; atoms between sites or sharing one: 2 O)", "farthest_move_of_the_struck_atom_Å": 5.51, "most_kinetic_energy_of_another_atom_eV": 9.0, "stored_energy_eV": 11.48, "fs": 379, "steps": 159, "drift_in_energy_as_percent_of_the_kick": 0.3}], "course_of_the_weakest_damaging_kick_in_r²SCAN": {"kick_eV": 39.1, "columns": ["fs", "the struck atom's distance from its site, Å", "its kinetic energy, eV", "the cell's potential energy, eV"], "rows": [[2.59, 0.56, 36.99, 2.14], [3.63, 0.78, 34.96, 4.15], [5.78, 1.2, 29.38, 9.5], [8.7, 1.71, 22.95, 14.8], [12.72, 2.32, 16.53, 15.57], [18.25, 3.02, 11.77, 19.41], [27.37, 3.86, 4.42, 25.42], [42.4, 4.65, 1.32, 26.74], [62.84, 4.98, 0.74, 28.0], [92.33, 5.05, 0.27, 24.91], [138.94, 4.61, 0.23, 22.4], [208.87, 4.64, 0.03, 21.29]], "highest_potential_energy": {"eV": 29.41, "as_percent_of_the_kick": 75, "fs": 54.9, "the_struck_atom's_distance_from_its_site_Å": 4.95}, "most_kinetic_energy_of_another_atom": {"element": "O", "eV": 7.77, "fs": 15.0}, "closest_approaches_Å": {"Al–Al": 2.36, "Al–O": 1.48, "O–O": 1.15}, "error_of_the_PAW_files_for_two_free_atoms_that_close_as_percent_of_the_kick": {"Al–O": 0.1, "O–O": 0.6}}, "what_it_leaves_in_r²SCAN": {"kick_eV": 39.1, "the_struck_atom_ends": "sharing a site of O with an atom of O, 4.6 Å from its start", "empty_sites": [{"element": "O", "from_the_struck_atom's_site_Å": 0.0}], "atoms_out_of_place": 2, "those_atoms": [{"atom": "the struck O (number 4)", "moved_Å": 4.64, "nearest_site": "O", "from_that_site_Å": 0.74, "from_the_nearest_empty_site_or_its_periodic_image_Å": 4.64, "shares_that_site_with_number": 29, "neighbours_Å": [["O", 1.45], ["Al", 1.85], ["Al", 1.91], ["Al", 2.26]]}, {"atom": "another O (number 29)", "moved_Å": 0.73, "nearest_site": "O", "from_that_site_Å": 0.73, "from_the_nearest_empty_site_or_its_periodic_image_Å": 4.83, "shares_that_site_with_number": 4, "neighbours_Å": [["O", 1.45], ["Al", 1.84], ["Al", 1.91], ["Al", 2.25]]}], "atoms_that_took_a_like_atom's_site": 0, "stored_energy_eV": 11.48, "stored_as_percent_of_the_kick": 29}, "energies_by_method": {"about": "Single points in VASP, without spin, on the r²SCAN structures from the kick of 39.1 eV, each less the perfect cell's energy in the same method. They show how far the methods agree on the energies behind the threshold, and aren't thresholds themselves.", "potential_energy_of_its_highest_frame": {"r²SCAN": {"eV": 29.41}, "PBEsol": {"eV": 27.55, "percent_over_r²SCAN": -6.3}, "RPBE": {"eV": 28.37, "percent_over_r²SCAN": -3.5}, "HSE06": {"eV": 29.8, "percent_over_r²SCAN": 1.3}, "with_other_settings": {"r²SCAN on four k-points": {"eV": 29.44, "percent_over_r²SCAN": 0.1}}, "the_methods_agree_on_its_sign": true}, "energy_stored_in_the_relaxed_damage": {"r²SCAN": {"eV": 11.48}, "PBEsol": {"eV": 10.63, "percent_over_r²SCAN": -7.4}, "RPBE": {"eV": 10.94, "percent_over_r²SCAN": -4.7}, "HSE06": {"eV": 11.26, "percent_over_r²SCAN": -1.9}, "with_other_settings": {"r²SCAN on four k-points": {"eV": 11.5, "percent_over_r²SCAN": 0.2}}, "the_methods_agree_on_its_sign": true}, "spin": "In r²SCAN, a start from parallel moments on the atoms around the damage finds no lower state with spin."}, "projectiles_from_r²SCAN's_threshold_for_any_damage": {"about": "The least energy with which each could hand a free atom of this element 37.4 eV, in one head-on collision. These aren't a real ion's thresholds: it loses energy on its way in and pushes on several atoms at once, but in a compound can hand on more by way of another element's atom.", "ions_eV": {"H": 168.0, "He": 58.4, "B": 38.9, "F": 37.7, "Ar": 45.8, "As": 64.5, "Xe": 96.6}, "electron_keV": 224.0}, "structures": {"about": "Lengths are in Å, positions are Cartesian, and atoms are counted from 0.", "primitive_cell": {"symbols": ["Al", "Al", "Al", "Al", "O", "O", "O", "O", "O", "O"], "cell": [[2.3763, 1.3719, 4.3244], [-2.3763, 1.3719, 4.3244], [0.0, -2.7439, 4.3244]], "positions": [[0.0, 0.0, 8.4078], [0.0, 0.0, 4.5653], [0.0, 0.0, 11.0518], [0.0, 0.0, 1.9213], [-0.9205, -1.3719, 5.4054], [0.9205, 1.3719, 7.5676], [1.6484, -0.1112, 5.4054], [-1.6484, 0.1112, 7.5676], [-0.7279, 1.4831, 5.4054], [0.7279, -1.4831, 7.5676]]}, "struck_atom_of_the_primitive_cell": 4, "supercell_in_primitive_vectors": [[2, -3, 0], [-3, 0, 2], [0, 2, -3]], "struck_atom_of_the_supercell": {"number": 4, "starts_at": [-5.671, -4.116, -3.243]}, "supercell_after_the_kick_of_39.1_eV": {"symbols": ["Al", "Al", "Al", "Al", "O", "O", "O", "O", "O", "O", "Al", "Al", "Al", "Al", "O", "O", "O", "O", "O", "O", "Al", "Al", "Al", "Al", "O", "O", "O", "O", "O", "O", "Al", "Al", "Al", "Al", "O", "O", "O", "O", "O", "O", "Al", "Al", "Al", "Al", "O", "O", "O", "O", "O", "O", "Al", "Al", "Al", "Al", "O", "O", "O", "O", "O", "O", "Al", "Al", "Al", "Al", "O", "O", "O", "O", "O", "O", "Al", "Al", "Al", "Al", "O", "O", "O", "O", "O", "O", "Al", "Al", "Al", "Al", "O", "O", "O", "O", "O", "O", "Al", "Al", "Al", "Al", "O", "O", "O", "O", "O", "O", "Al", "Al", "Al", "Al", "O", "O", "O", "O", "O", "O", "Al", "Al", "Al", "Al", "O", "O", "O", "O", "O", "O", "Al", "Al", "Al", "Al", "O", "O", "O", "O", "O", "O", "Al", "Al", "Al", "Al", "O", "O", "O", "O", "O", "O", "Al", "Al", "Al", "Al", "O", "O", "O", "O", "O", "O", "Al", "Al", "Al", "Al", "O", "O", "O", "O", "O", "O", "Al", "Al", "Al", "Al", "O", "O", "O", "O", "O", "O", "Al", "Al", "Al", "Al", "O", "O", "O", "O", "O", "O", "Al", "Al", "Al", "Al", "O", "O", "O", "O", "O", "O"], "cell": [[11.8813, -1.3719, -4.3244], [-7.1288, -9.6036, -4.3244], [-4.7525, 10.9755, -4.3244]], "positions": [[-4.73, -2.76, -0.23], [-4.79, -2.81, -4.02], [-4.74, -2.75, 2.43], [-4.75, -2.74, -6.7], [-5.87, -0.3, -0.61], [-3.75, -1.42, -1.09], [-3.09, -2.86, -3.24], [-6.4, -2.64, -1.08], [-5.49, -1.26, -3.2], [-4.02, -4.22, -1.08], [-4.75, -5.48, 4.09], [-4.75, -5.5, 0.23], [-4.76, -5.48, 6.73], [-4.78, -5.42, -2.44], [-5.68, -6.86, 1.08], [-3.83, -4.12, 3.25], [-3.1, -5.6, 1.08], [-6.4, -5.38, 3.25], [-5.47, -4.03, 1.08], [-4.03, -6.96, 3.24], [-7.21, 1.47, -0.22], [-7.12, 1.37, -4.1], [-7.11, 1.38, 2.42], [-7.14, 1.38, -6.73], [-8.12, -0.01, -3.34], [-6.21, 2.77, -1.06], [-5.42, 1.28, -3.3], [-8.86, 1.52, -1.07], [-7.86, 2.84, -3.23], [-6.82, 0.26, -1.55], [2.38, -6.86, -0.24], [2.38, -6.86, -4.08], [2.37, -6.86, 2.4], [2.37, -6.86, -6.73], [1.46, -8.23, -3.24], [3.3, -5.49, -1.08], [4.02, -6.97, -3.24], [0.73, -6.76, -1.08], [1.65, -5.38, -3.24], [3.1, -8.34, -1.08], [0.02, -2.75, -0.24], [0.01, -2.75, -4.09], [0.0, -2.74, 2.4], [-0.01, -2.74, -6.73], [-0.91, -4.12, -3.24], [0.93, -1.37, -1.08], [1.66, -2.85, -3.25], [-1.61, -2.65, -1.09], [-0.71, -1.27, -3.25], [0.74, -4.23, -1.08], [-0.01, -5.49, 4.08], [0.0, -5.49, 0.24], [0.0, -5.49, 6.73], [0.01, -5.49, -2.4], [-0.92, -6.86, 1.08], [0.91, -4.12, 3.24], [1.65, -5.6, 1.08], [-1.65, -5.38, 3.24], [-0.72, -4.01, 1.08], [0.73, -6.96, 3.25], [-2.36, 1.37, -0.24], [-2.37, 1.37, -4.09], [-2.38, 1.37, 2.4], [-2.38, 1.37, -6.73], [-3.26, -0.02, -3.25], [-1.45, 2.75, -1.08], [-0.73, 1.26, -3.24], [-4.0, 1.5, -1.1], [-3.1, 2.86, -3.25], [-1.63, -0.11, -1.08], [-2.37, -1.37, 4.09], [-2.36, -1.38, 0.24], [-2.38, -1.37, 6.74], [-2.33, -1.4, -2.4], [-3.27, -2.76, 1.09], [-1.46, 0.0, 3.24], [-0.72, -1.48, 1.08], [-4.01, -1.26, 3.26], [-3.11, 0.1, 1.07], [-1.64, -2.85, 3.25], [-4.75, 2.74, 4.09], [-4.75, 2.75, 0.25], [-4.75, 2.74, 6.73], [-4.75, 2.74, -2.41], [-5.68, 1.43, 1.14], [-3.84, 4.12, 3.24], [-3.1, 2.64, 1.08], [-6.41, 2.87, 3.26], [-5.48, 4.23, 1.09], [-4.02, 1.26, 3.25], [4.76, -2.75, -0.23], [4.78, -2.8, -4.01], [4.74, -2.74, 2.4], [4.69, -2.75, -6.79], [3.84, -4.14, -3.23], [5.67, -1.38, -1.08], [6.43, -2.93, -3.15], [3.12, -2.63, -1.09], [4.04, -1.26, -3.28], [5.49, -4.24, -1.06], [2.38, 1.38, -0.24], [2.33, 1.4, -4.09], [2.38, 1.4, 2.4], [2.36, 1.38, -6.73], [1.45, 0.01, -3.24], [3.29, 2.75, -1.08], [3.99, 1.28, -3.24], [0.73, 1.49, -1.08], [1.63, 2.87, -3.24], [3.11, -0.11, -1.09], [2.36, -1.36, 4.06], [2.38, -1.37, 0.23], [2.36, -1.37, 6.72], [2.39, -1.37, -2.41], [1.46, -2.74, 1.07], [3.29, 0.01, 3.22], [4.02, -1.48, 1.08], [0.72, -1.26, 3.23], [1.65, 0.12, 1.07], [3.09, -2.86, 3.23], [-0.02, 5.49, -0.25], [0.0, 5.49, -4.08], [-0.01, 5.49, 2.41], [0.01, 5.47, -6.71], [-0.92, 4.12, -3.24], [0.91, 6.86, -1.06], [1.65, 5.38, -3.23], [-1.66, 5.6, -1.08], [-0.73, 6.97, -3.24], [0.73, 4.02, -1.07], [0.0, 2.74, 4.08], [0.01, 2.75, 0.24], [-0.01, 2.75, 6.72], [-0.01, 2.75, -2.4], [-0.92, 1.38, 1.08], [0.91, 4.12, 3.24], [1.65, 2.65, 1.08], [-1.65, 2.86, 3.24], [-0.71, 4.23, 1.08], [0.73, 1.27, 3.24], [-0.01, 0.0, 8.41], [-0.01, 0.01, 4.56], [0.01, 0.0, 11.05], [0.0, 0.0, 1.92], [-0.92, -1.37, 5.4], [0.88, 1.39, 7.57], [1.62, -0.1, 5.4], [-1.65, 0.11, 7.57], [-0.74, 1.48, 5.4], [0.72, -1.48, 7.57], [-2.38, 6.86, 4.08], [-2.4, 6.86, 0.22], [-2.37, 6.85, 6.73], [-2.38, 6.86, -2.41], [-3.29, 5.49, 1.08], [-1.45, 8.22, 3.24], [-0.74, 6.73, 1.07], [-4.02, 6.97, 3.24], [-3.12, 8.33, 1.08], [-1.65, 5.38, 3.24], [7.13, -1.38, 4.07], [7.13, -1.38, 0.25], [7.26, -1.4, 6.7], [7.13, -1.37, -2.39], [6.21, -2.75, 1.09], [8.06, -0.01, 3.23], [8.78, -1.48, 1.09], [5.48, -1.27, 3.24], [6.4, 0.11, 1.08], [7.85, -2.86, 3.25], [4.75, 5.49, -0.24], [4.75, 5.49, -4.08], [4.76, 5.48, 2.4], [4.76, 5.48, -6.73], [3.83, 4.12, -3.24], [5.67, 6.86, -1.08], [6.4, 5.38, -3.24], [3.1, 5.59, -1.07], [4.02, 6.97, -3.23], [5.48, 4.01, -1.08], [4.75, 2.74, 4.08], [4.75, 2.75, 0.24], [4.75, 2.75, 6.72], [4.75, 2.76, -2.39], [3.83, 1.38, 1.07], [5.68, 4.11, 3.24], [6.4, 2.63, 1.08], [3.11, 2.86, 3.24], [4.03, 4.23, 1.08], [5.48, 1.26, 3.24]]}}, "run_times": ["r²SCAN relaxation of the crystal's own cell in VASP (10 atoms): 78 s on 16 vCPUs (AMD EPYC).", "r²SCAN relaxation in VASP (190 atoms): 475 s on 32 vCPUs (AMD EPYC).", "a leg of a r²SCAN trajectory in VASP, 24 runs (190 atoms): 952 to 3,991 s each on 32 vCPUs (AMD EPYC, Intel Xeon).", "r²SCAN relaxation after a trajectory, in VASP, 3 runs (190 atoms): 532 to 1,055 s each on 32 vCPUs (AMD EPYC, Intel Xeon).", "single points in VASP (r²SCAN, PBEsol, RPBE), 3 runs (190 atoms): 118 to 510 s each on 32 vCPUs (AMD EPYC, Intel Xeon).", "single point in VASP (r²SCAN), 4 runs (190 atoms): 267 to 2,824 s each on 32 vCPUs (AMD EPYC, Intel Xeon).", "single points in VASP (r²SCAN, HSE06), 3 runs (190 atoms): 746 to 1,841 s each on 32 vCPUs (AMD EPYC, Intel Xeon).", "r²SCAN single point in VASP, with Bader's charges by critic2 (190 atoms): 174 s on 32 vCPUs (AMD EPYC)."]}